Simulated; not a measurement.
{"material": "amorphous SiO₂/largely crystalline HfO₂ with an oxide layer of 75% Ta and 25% Pr", "family": "dipole layers between amorphous silica and largely crystalline hafnia", "design": {"dopant": "Pr", "codopant": "Ta", "share": 75}, "added_cations_1e14_per_cm2": {"Pr": 1.81, "Ta": 5.44}, "method": "Learned potentials made this structure. NEP89 quenched the two films, and PET-MAD relaxed them, and then, with every mass set to 25 u, melted the middle of the stack at 5000 K, held it at 3200 K for 4.5 ps, cooled it to 1400 K in 9 ps and then to 100 K, and relaxed it. r²SCAN in our DFT code at 500 eV (PAW, Γ point, dipole correction) then relaxed it for up to 12 steps, towards 0.12 eV/Å. Atoms tagged 0 stayed where the potentials put them, and those tagged 2 moved as one body. The undoped stacks' and crystalline oxides' values were calculated beforehand in our DFT code, with the same PAW files. A threshold shift is the vacuum step of a blank, which is the same stack with a layer of HfO₂, less this stack's. The learned potential is poor for open 4f shells, so it melted La in place of Pr, and only the DFT relaxation tells the two apart. There Pr is trivalent, with its 4f electrons held in the core, so their levels are left out of the gap.", "check_against_measurements": "This method missed its check: for six elements, differences between mean shifts were 0.32 V off, where 0.25 was allowed and predicting no change gives 0.44. That supports a large change's direction, and not its size. The other quantities are unchecked. No measured shift was compared for Pr.", "limits": "There is no silicon channel, gate metal or fixed charge, and the layer was put at the interface by hand. The potentials have no explicit long-range electrostatics. PET-MAD's energies favour large dipoles more than r²SCAN's do, so it probably exaggerates differences between layers. The slab's free faces can set its gap. The melt's height is fixed by an assumed volume for each oxide, which the added thickness mostly repeats.", "note": "This is one small glass. Its step scatters from glass to glass by 0.6 to 1.2 V, depending on the layer, so only the mean of many is a prediction. A state's shares are as our DFT code divides it among the atoms, and another division would give other shares.", "caution": "Some of these results are doubtful; see the notes after them.", "zero_of_the_shifts": "The blank only adds HfO₂ to HfO₂, which should shift nothing, yet its vacuum step lies 0.26 ± 0.05 V from that of the stack with no layer, for an unknown cause. So the zero of these shifts is unsure by about that much, and those from the blank were mostly more negative than the measured ones. This layer's mean shift is negative from the blank and positive from the stack with no layer, so the calculation doesn't show which way it moves a threshold.", "threshold_shift_of_all_cells_V": {"mean": -0.26, "standard_error": 0.074, "cells": 127, "mean_from_the_stack_with_no_layer": 0.009}, "r2SCAN": {"vacuum_step_hafnia_less_silica_eV": -0.228, "slab_gap_eV": 4.149, "highest_filled_state_shares": {"O": 0.95, "Si": 0.0, "Hf": 0.04, "Ta": 0.01, "Pr": 0.01}, "lowest_empty_state_shares": {"O": 0.35, "Si": 0.0, "Hf": 0.14, "Ta": 0.5, "Pr": 0.0}, "threshold_shift_V": -1.273, "largest_force_left_eV_per_angstrom": 0.09, "dopants": {"Pr": {"effective_coordination_number": 5.2, "oxygen_bond_angstrom": 2.43, "share_of_its_oxygens_on_Si": 0.23, "share_of_its_oxygens_on_Hf": 0.62}, "Ta": {"effective_coordination_number": 4.71, "oxygen_bond_angstrom": 1.919, "share_of_its_oxygens_on_Si": 0.21, "share_of_its_oxygens_on_Hf": 0.68}}, "Si_O_Si_bridges": 43, "oxygens_on_one_Si": 10, "O_O_bonds": 0}, "structure_from_the_learned_potentials": {"cell_angstrom": [10.5, 10.5, 30.0], "elements": "O Si O O O O Si O O O Si O O O Si O O Si O Si O Si O O O Si O Si Si O Si Si O O O O Si O O O O O Si O O O O O Si Si Si Si O O O O O O O O Si O O Si Si Si O O Si O Si O O Hf O Hf Hf Hf Hf O Hf O Hf Hf O O Hf O Hf O Hf O Hf O O Hf O O O Hf O Hf O O O O O O O O O O Hf O O O O O O O O O O O Hf Hf Hf O Hf O O Hf O O O O Hf O Hf O Hf O O O O O O O Ta Ta O O O O Pr Pr Ta O O Ta Ta O O O O Ta O O O O", "tags": "01010000100110100100010101110100001000111101111011010101101111101001001111221122122112121211222211111221222112212122211112221221111212111222212111111111111111111111111111", "positions_angstrom": [[2.121, 7.28, 5.328], [5.722, 9.757, 9.398], [10.264, 1.556, 8.063], [4.964, 4.134, 13.586], [2.691, 8.242, 7.817], [8.355, 8.876, 6.882], [4.831, 10.38, 6.212], [0.05, 10.174, 6.102], [6.702, 3.206, 9.551], [6.27, 8.581, 8.45], [0.687, 0.964, 6.839], [2.245, 9.208, 11.492], [1.723, 2.388, 9.698], [10.127, 7.461, 5.699], [1.331, 8.347, 12.524], [0.096, 8.623, 8.115], [5.405, 4.219, 6.478], [6.17, 4.741, 9.826], [1.073, 3.748, 7.668], [0.381, 2.865, 8.822], [3.674, 9.359, 5.633], [9.488, 3.066, 11.726], [3.021, 3.514, 5.805], [0.618, 2.718, 12.05], [0.8, 4.905, 5.344], [6.084, 0.622, 15.662], [7.998, 3.961, 16.293], [4.793, 3.467, 12.122], [0.868, 6.426, 5.912], [5.171, 4.663, 11.088], [1.425, 3.586, 6.092], [3.498, 0.993, 8.434], [4.831, 1.484, 5.738], [4.603, 10.494, 7.804], [6.581, 0.557, 9.765], [6.742, 6.724, 6.721], [9.913, 8.779, 6.652], [4.023, 2.496, 8.036], [3.513, 0.608, 9.979], [1.814, 4.734, 10.711], [5.767, 2.215, 11.761], [8.755, 4.52, 11.917], [6.857, 8.356, 6.964], [1.453, 6.719, 12.311], [10.043, 6.196, 10.425], [9.875, 3.4, 9.951], [7.452, 5.707, 9.965], [1.055, 6.288, 7.53], [1.093, 6.136, 10.852], [8.6, 5.87, 11.077], [1.317, 7.613, 8.42], [9.082, 7.936, 13.043], [0.813, 2.128, 5.689], [10.279, 8.704, 12.209], [2.126, 0.716, 7.582], [3.816, 0.291, 12.675], [3.243, 2.968, 11.929], [6.137, 9.443, 5.968], [8.354, 1.912, 11.329], [1.754, 7.223, 9.879], [3.604, 10.089, 11.297], [9.339, 2.998, 13.614], [0.776, 2.318, 20.26], [5.452, 5.758, 7.091], [6.902, 1.978, 10.627], [3.242, 7.932, 6.3], [4.287, 6.706, 6.484], [4.838, 9.172, 10.591], [4.372, 2.923, 6.493], [5.309, 5.519, 8.698], [1.867, 3.175, 11.109], [8.155, 7.121, 11.995], [4.529, 9.832, 21.024], [6.166, 4.172, 20.299], [2.581, 3.445, 22.651], [4.331, 4.86, 23.137], [6.045, 0.361, 20.025], [7.814, 8.952, 17.804], [4.331, 10.107, 23.15], [6.086, 5.972, 22.857], [5.886, 7.627, 20.714], [9.58, 3.442, 22.655], [0.831, 4.857, 23.137], [0.747, 9.055, 17.769], [1.213, 7.689, 19.718], [2.581, 0.72, 22.854], [9.721, 7.439, 20.621], [4.33, 8.733, 24.622], [0.933, 6.689, 15.068], [7.827, 3.484, 24.61], [2.582, 8.963, 20.555], [7.917, 4.617, 21.121], [9.582, 2.191, 24.239], [2.58, 8.694, 22.667], [4.328, 3.488, 24.608], [0.832, 10.105, 23.15], [6.903, 9.796, 16.26], [9.466, 8.851, 19.178], [0.768, 10.002, 21.053], [1.043, 2.372, 17.994], [0.785, 2.615, 15.982], [7.833, 4.857, 23.14], [0.831, 6.292, 24.668], [7.803, 10.292, 21.075], [4.332, 1.048, 24.667], [6.078, 3.447, 22.653], [6.079, 8.695, 22.667], [9.861, 3.548, 18.206], [9.589, 5.84, 19.309], [0.832, 1.047, 24.669], [0.834, 3.486, 24.608], [6.403, 8.769, 19.241], [2.582, 7.438, 24.246], [6.12, 2.322, 19.5], [7.837, 6.291, 24.67], [9.581, 0.714, 22.859], [6.083, 0.72, 22.856], [4.141, 4.458, 20.936], [2.257, 3.956, 18.865], [2.697, 9.418, 18.572], [0.893, 4.792, 21.106], [9.582, 5.97, 22.852], [9.579, 8.691, 22.666], [4.331, 6.293, 24.666], [9.724, 3.91, 20.353], [7.83, 10.105, 23.152], [6.082, 2.195, 24.238], [7.851, 0.399, 18.601], [9.567, 0.457, 20.143], [8.699, 2.213, 20.067], [2.95, 1.807, 17.711], [2.582, 2.196, 24.236], [3.804, 7.386, 20.512], [2.58, 5.972, 22.852], [5.686, 5.977, 19.582], [10.135, 5.154, 16.053], [7.624, 2.369, 17.88], [7.832, 1.046, 24.672], [9.583, 7.438, 24.246], [0.832, 8.733, 24.622], [6.083, 7.44, 24.248], [3.599, 1.772, 20.469], [7.827, 8.732, 24.624], [5.044, 0.068, 18.345], [6.134, 1.882, 16.673], [7.41, 4.324, 18.586], [8.214, 9.007, 13.844], [9.513, 9.338, 16.51], [3.552, 0.166, 17.288], [9.593, 3.234, 15.392], [1.875, 10.114, 16.351], [4.179, 5.043, 16.697], [2.224, 5.264, 14.588], [9.75, 6.92, 14.094], [2.127, 0.73, 14.243], [3.248, 6.033, 18.696], [2.565, 3.188, 20.639], [8.031, 6.973, 17.279], [1.3, 7.312, 16.902], [8.742, 10.429, 15.006], [8.781, 5.32, 17.552], [4.508, 0.144, 15.569], [7.082, 0.873, 14.41], [0.247, 0.554, 18.413], [7.858, 7.294, 21.002], [3.741, 4.293, 15.073], [3.251, 2.575, 15.128], [8.868, 1.62, 16.266], [10.252, 0.434, 14.168], [1.682, 8.451, 14.097]]}, "structure_after_r2SCAN": {"cell_angstrom": [10.5, 10.5, 30.0], "elements": "O Si O O O O Si O O O Si O O O Si O O Si O Si O Si O O O Si O Si Si O Si Si O O O O Si O O O O O Si O O O O O Si Si Si Si O O O O O O O O Si O O Si Si Si O O Si O Si O O Hf O Hf Hf Hf Hf O Hf O Hf Hf O O Hf O Hf O Hf O Hf O O Hf O O O Hf O Hf O O O O O O O O O O Hf O O O O O O O O O O O Hf Hf Hf O Hf O O Hf O O O O Hf O Hf O Hf O O O O O O O Ta Ta O O O O Pr Pr Ta O O Ta Ta O O O O Ta O O O O", "tags": "01010000100110100100010101110100001000111101111011010101101111101001001111221122122112121211222211111221222112212122211112221221111212111222212111111111111111111111111111", "positions_angstrom": [[2.121, 7.28, 5.328], [5.719, 9.747, 9.414], [10.264, 1.556, 8.063], [4.974, 4.147, 13.601], [2.691, 8.242, 7.817], [8.355, 8.876, 6.882], [4.831, 10.38, 6.212], [0.05, 10.174, 6.102], [6.69, 3.194, 9.532], [6.27, 8.581, 8.45], [0.687, 0.964, 6.839], [2.227, 9.204, 11.484], [1.724, 2.389, 9.692], [10.127, 7.461, 5.699], [1.305, 8.342, 12.507], [0.096, 8.623, 8.115], [5.405, 4.219, 6.478], [6.193, 4.739, 9.81], [1.073, 3.748, 7.668], [0.381, 2.865, 8.822], [3.674, 9.359, 5.633], [9.49, 3.072, 11.731], [3.021, 3.514, 5.805], [0.635, 2.757, 12.037], [0.8, 4.905, 5.344], [6.029, 0.597, 15.601], [7.968, 3.934, 16.255], [4.824, 3.499, 12.129], [0.868, 6.426, 5.912], [5.243, 4.696, 11.108], [1.425, 3.586, 6.092], [3.498, 0.993, 8.434], [4.831, 1.484, 5.738], [4.603, 10.494, 7.804], [6.571, 0.549, 9.779], [6.742, 6.724, 6.721], [9.913, 8.779, 6.652], [4.023, 2.496, 8.036], [3.494, 0.594, 9.969], [1.824, 4.749, 10.66], [5.781, 2.234, 11.764], [8.765, 4.54, 11.88], [6.857, 8.356, 6.964], [1.443, 6.716, 12.292], [10.062, 6.204, 10.371], [9.875, 3.404, 9.937], [7.498, 5.681, 9.88], [1.055, 6.288, 7.53], [1.104, 6.144, 10.828], [8.617, 5.875, 11.017], [1.317, 7.613, 8.42], [9.057, 7.936, 12.983], [0.813, 2.128, 5.689], [10.262, 8.695, 12.15], [2.126, 0.716, 7.582], [3.775, 0.321, 12.657], [3.278, 3.016, 11.877], [6.137, 9.443, 5.968], [8.366, 1.912, 11.299], [1.778, 7.235, 9.87], [3.583, 10.086, 11.296], [9.302, 2.983, 13.555], [0.728, 2.277, 20.23], [5.452, 5.758, 7.091], [6.904, 1.98, 10.625], [3.242, 7.932, 6.3], [4.287, 6.706, 6.484], [4.819, 9.167, 10.593], [4.372, 2.923, 6.493], [5.309, 5.519, 8.698], [1.885, 3.2, 11.091], [8.144, 7.13, 11.911], [4.484, 9.798, 20.97], [6.111, 4.143, 20.23], [2.531, 3.394, 22.603], [4.282, 4.808, 23.089], [6.002, 0.326, 19.98], [7.775, 8.94, 17.748], [4.281, 10.055, 23.102], [6.036, 5.92, 22.809], [5.853, 7.589, 20.658], [9.53, 3.39, 22.607], [0.781, 4.806, 23.089], [0.714, 9.042, 17.717], [1.198, 7.645, 19.628], [2.531, 0.668, 22.806], [9.691, 7.43, 20.574], [4.28, 8.682, 24.574], [0.897, 6.656, 15.03], [7.777, 3.433, 24.562], [2.551, 8.916, 20.51], [7.854, 4.57, 21.066], [9.532, 2.14, 24.191], [2.53, 8.642, 22.619], [4.278, 3.436, 24.56], [0.782, 10.054, 23.102], [6.854, 9.784, 16.212], [9.429, 8.826, 19.12], [0.71, 9.924, 21.001], [0.997, 2.351, 17.948], [0.74, 2.591, 15.929], [7.783, 4.806, 23.092], [0.781, 6.24, 24.62], [7.759, 10.271, 21.023], [4.282, 0.997, 24.619], [6.028, 3.396, 22.605], [6.029, 8.643, 22.619], [9.829, 3.531, 18.151], [9.547, 5.815, 19.265], [0.782, 0.996, 24.621], [0.784, 3.434, 24.56], [6.37, 8.742, 19.192], [2.532, 7.387, 24.198], [6.101, 2.29, 19.456], [7.787, 6.24, 24.623], [9.531, 0.663, 22.811], [6.033, 0.668, 22.809], [4.08, 4.411, 20.871], [2.18, 3.913, 18.834], [2.664, 9.409, 18.53], [0.839, 4.762, 21.057], [9.533, 5.918, 22.805], [9.529, 8.64, 22.618], [4.281, 6.241, 24.618], [9.665, 3.884, 20.312], [7.78, 10.054, 23.104], [6.032, 2.144, 24.19], [7.817, 0.374, 18.538], [9.524, 0.427, 20.088], [8.67, 2.186, 19.987], [2.909, 1.792, 17.657], [2.532, 2.144, 24.188], [3.765, 7.347, 20.516], [2.53, 5.92, 22.804], [5.627, 5.954, 19.518], [10.099, 5.137, 15.993], [7.571, 2.342, 17.822], [7.782, 0.995, 24.624], [9.533, 7.386, 24.198], [0.782, 8.681, 24.574], [6.033, 7.389, 24.2], [3.554, 1.718, 20.391], [7.777, 8.68, 24.576], [5.031, 0.054, 18.281], [6.083, 1.87, 16.599], [7.368, 4.306, 18.535], [8.176, 9.006, 13.767], [9.47, 9.32, 16.448], [3.521, 0.154, 17.254], [9.553, 3.219, 15.344], [1.839, 10.103, 16.31], [4.114, 5.018, 16.706], [2.215, 5.257, 14.545], [9.728, 6.914, 14.022], [2.076, 0.705, 14.242], [3.163, 5.984, 18.711], [2.515, 3.123, 20.603], [7.994, 6.953, 17.239], [1.266, 7.304, 16.845], [8.698, 10.418, 14.951], [8.739, 5.297, 17.515], [4.455, 0.111, 15.515], [7.024, 0.839, 14.346], [0.206, 0.533, 18.362], [7.83, 7.261, 20.94], [3.718, 4.28, 15.072], [3.199, 2.571, 15.085], [8.82, 1.6, 16.197], [10.222, 0.406, 14.12], [1.649, 8.453, 14.076]]}, "notes_on_the_results": {"known_limit": "Where our DFT code holds a lanthanide's 4f shell in the core, it uses pslibrary's PAW files with an added f projector. That projector was set by agreement with VASP, so a repeat in VASP isn't wholly independent. "}, "run_times": ["melt and quench of 2 cells with the learned potential PET-MAD, 64 runs (170 atoms): 3,091 to 5,997 s each on 4 vCPUs (AMD EPYC, Intel Xeon).", "r²SCAN relaxation in our DFT code, 128 runs (170 atoms): 136 to 836 s each on 16 vCPUs (AMD EPYC, Intel Xeon).", "HSE06 single point in our DFT code, 4 runs (170 atoms): 491 to 578 s each on 16 vCPUs (AMD EPYC)."]}